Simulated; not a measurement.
{"formula": "TiNiRuPt", "space_group": "Pmmm", "property": "relaxed structure and formation energy", "method": {"name": "r²SCAN", "program": "dft", "known_error": "On magnetic metals in our tests, it missed measured formation enthalpies by 0.08 eV per atom and volumes by 2% on average. Its competing phases and elements may have used any of our builds. Put on one zero, their energies agreed within 0.13 meV per atom in nine of ten, but about one magnetic run in fifty ended in another state."}, "notes": ["A learned potential took the relaxation's first steps, and DFT finished it. No distortion of lower symmetry was looked for, except any that an order of spins or orbitals brings, so the crystal may be unstable against one.", "The values with spin–orbit coupling rest on a further run, with no atom moved and the spins started along c. All the others leave it out.", "The hull is built from a list of measured and predicted phases of these elements, in the same method. Most of those were relaxed by a learned potential and then loosely by DFT, which in a few left the potential's cell as it was.", "In our tests the cohesive energies of 22 transition metals missed by 0.4 eV per atom on average, and a compound carries its elements' errors in proportion.", "The states at the Fermi level are averaged over about 0.1 eV.", "Our list of phases has no other structure of this formula, so none was compared."], "caution": "Some of these results are doubtful; see the notes after them.", "values": {"formation_energy_eV_per_atom": -0.586, "energy_above_hull_meV_per_atom": 50, "cohesive_energy_eV_per_atom": 5.91, "band_gap_eV": 0.0, "states_at_fermi_level_per_eV_per_atom": 0.86, "unenhanced_sommerfeld_coefficient_mJ_per_K2_per_mol_of_atoms": 2.03, "density_g_per_cm3": 12.38, "volume_Å3_per_atom": 13.5, "magnetic_order": "ferromagnetic", "kind_of_order_is_decided_in_this_method": false, "net_moment_μB_per_formula_unit": 0.61, "formation_energy_with_spin_orbit_eV_per_atom": -0.586, "band_gap_with_spin_orbit_eV": 0.0, "states_at_fermi_level_with_spin_orbit_per_eV_per_atom": 0.84, "dimensions_of_bonding": 3, "is_polar": false, "nearest_neighbours_Å": {"Ni–Pt": 2.62, "Ti–Ru": 2.62}, "neighbours": {"Ti": "4 Ru at 2.62 Å, 4 Pt at 2.68 Å and 4 Ni at 2.74 Å [cuboctahedron]", "Ni": "4 Pt at 2.62 Å, 4 Ru at 2.68 Å and 4 Ti at 2.74 Å [cuboctahedron]", "Ru": "4 Ti at 2.62 Å, 4 Ni at 2.68 Å and 4 Pt at 2.74 Å [cuboctahedron]", "Pt": "4 Ni at 2.62 Å, 4 Ti at 2.68 Å and 4 Ru at 2.74 Å [cuboctahedron]"}, "shortest_distances_of_other_pairs_Å": {"Ti–Ti": 3.61, "Ni–Ni": 3.61, "Ru–Ru": 3.61, "Pt–Pt": 3.61}, "lowest_mixture_of_other_formulas": [{"formula": "TiNiPt2", "space_group": "P4/mmm", "share_of_atoms": 0.333, "formation_energy_eV_per_atom": -0.821, "structure_is_from": "Alexandria"}, {"formula": "TiNi2Pt", "space_group": "Cmcm", "share_of_atoms": 0.333, "formation_energy_eV_per_atom": -0.666, "structure_is_by_analogy": true}, {"formula": "TiRu", "space_group": "Pm-3m", "share_of_atoms": 0.167, "formation_energy_eV_per_atom": -0.839, "structure_is_from": "the Materials Project"}, {"formula": "Ru", "share_of_atoms": 0.167}], "energy_above_that_mixture_meV_per_atom": 50}, "structure": {"cell": {"a": 3.611, "b": 3.788, "c": 3.947}, "sites": [["Ti", "1a", 0, 0, 0], ["Ni", "1g", 0, 0.5, 0.5], ["Ru", "1f", 0.5, 0.5, 0], ["Pt", "1d", 0.5, 0, 0.5]], "relaxed_in": "r²SCAN", "before_relaxation": {"source": "a calculated one from the Alexandria database", "space_group": "Pmmm", "cell": {"a": 3.661, "b": 3.81, "c": 3.967}, "sites": [["Ti", "1a", 0, 0, 0], ["Ni", "1g", 0, 0.5, 0.5], ["Ru", "1f", 0.5, 0.5, 0], ["Pt", "1d", 0.5, 0, 0.5]]}}, "notes_on_the_results": {"notes": ["The formation energy is relative to ω-Ti (lower in r²SCAN than its usual form), ferromagnetic fcc Ni, hcp Ru and fcc Pt.", "The magnetic order is undecided, since the lowest states are too close to rank with confidence. DFT often gives a metal weak moments that the real one lacks, so this one's may not be real."]}, "run_times": {"relaxation_and_ground_state": ["The learned potential PET-OMat, first guess at the structure, which DFT may not use (4 atoms): 10 s on 4 vCPUs (AMD EPYC).", "r²SCAN single point, 11 runs: from 6 s (4 atoms, 588 k-points, light settings) to 25 s (8 atoms, 320 k-points, spin-polarised, light settings) on 4 vCPUs (AMD EPYC), summing to 2.2 min.", "r²SCAN single point (8 atoms, 2,002 k-points, spin-polarised): 28 s on 16 vCPUs (AMD EPYC).", "r²SCAN relaxation, 4 runs (spin-polarised): from 15 s (4 atoms, 686 k-points, 6 steps) to 63 s (8 atoms, 2,002 k-points, 5 steps) on 16 vCPUs (AMD EPYC), summing to 2.5 min.", "r²SCAN single point, 6 runs (spin-polarised, light settings): from 30 s (4 atoms, 588 k-points) to 70 s (8 atoms, 320 k-points) on 4 vCPUs (AMD EPYC), summing to 5.6 min.", "r²SCAN single point with band energies (4 atoms, 4,004 k-points, bands at 615 k-points, spin-polarised): 19 s on 16 vCPUs (AMD EPYC).", "r²SCAN single point with density of states (4 atoms, 2,662 k-points, spin-polarised): 16 s on 16 vCPUs (AMD EPYC).", "r²SCAN+SOC single point with density of states (4 atoms, 2,662 k-points): 41 s on 16 vCPUs (AMD EPYC).", "Together these used 1.7 vCPU-hours."]}}